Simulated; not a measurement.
{"formula": "TlGaTe2", "space_group": "I4/mcm", "property": "sound speeds, the Debye temperature, and rough estimates of the thermal conductivity", "method": {"name": "Christoffel's equation for sound, starting from the crystal as relaxed in revPBE", "program": "dft", "run_in": "revPBE", "by_quantity": ["Debye temperature, longitudinal speed of sound, transverse speed of sound: revPBE, from the elastic constants"], "in_general": "The elastic constants, from strained cells in the ground state's own method, give the speeds and the Debye temperature. Cahill's model gives the conductivity of a glass, and Slack's formula a rough one for the crystal, with no scattering calculated and the anharmonicity guessed from Poisson's ratio. In our test on 51 measured crystals, with r²SCAN's elastic constants, Slack's was typically off by a factor of 2.6, either way. The ground state's own program gives the stresses. Our own scripts fit the elastic constants to them, and apply the published formulas."}, "caution": "Some of these results are doubtful; see the notes after them.", "values": {"longitudinal_sound_speed_of_a_polycrystal_in_km/s": 2.1, "shear_sound_speed_of_a_polycrystal_in_km/s": 1.15, "Debye_mean_of_the_sound_speeds_in_km/s": 1.25, "highest_sound_speed_in_any_direction_in_km/s": 2.81, "lowest_sound_speed_in_any_direction_in_km/s": 0.9, "acoustic_impedance_of_a_polycrystal_in_MRayl": 13.5, "Debye_temperature_from_the_elastic_constants_in_K": 114, "least_lattice_thermal_conductivity_at_300_K_by_Cahill's_model_in_W/(m_K)": 0.23, "lattice_thermal_conductivity_at_300_K_by_Slack's_formula_in_W/(m_K)": 0.6}, "structure": {"cell": {"a": 8.838, "c": 7.022}, "sites": [["Tl", "4a", 0, 0, 0.25], ["Ga", "4b", 0, 0.5, 0.25], ["Te", "8h", 0.1639, 0.6639, 0]], "relaxed_in": "revPBE", "starting_structure": "a measured one from the Crystallography Open Database"}, "notes_on_the_results": {"notes": ["Sound, from the elastic constants by the DFT code's revPBE: in a polycrystal 2.10 km/s lengthwise and 1.15 in shear, from a bulk modulus of 17.0 GPa, a shear modulus of 8.5 GPa and a density of 6.41 g/cm³. Its acoustic impedance is 13.5 MRayl.", "The three waves' speeds in km/s are 1.95, 1.11 and 1.07 along a; 2.81, 1.07 and 1.07 along c. Over all directions they range from 0.90 to 2.81.", "Debye temperature: 114 K, from a mean speed of 1.25 km/s, which is over the single crystal's directions and weights the slowest waves most.", "Cahill's model gives 0.23 W/(m K) at 300 K for the conductivity that its lattice would have as a glass, which is roughly the least that it could have.", "Slack's formula gives 0.58 W/(m K) at 300 K, for 8 atoms in the primitive cell and a Grüneisen parameter of 1.69, which is only guessed from Poisson's ratio, 0.29. No scattering of phonons was calculated.", "Its strongest bonds join up in one direction at most, so the forces between its chains, molecules, ions or lone atoms set most of its speeds. Vibrations, which are left out, would soften those forces. revPBE has no long-range dispersion forces, so any speed that rests on contacts between neutral layers, chains or molecules is unsure."], "on_the_method": {"caveats": ["Its strongest bonds join up in one direction at most, so the forces between its chains, molecules, ions or lone atoms set most of its speeds. Vibrations, which are left out, would soften those forces. revPBE has no long-range dispersion forces, so any speed that rests on contacts between neutral layers, chains or molecules is unsure."]}}, "run_times": {"this_calculation": ["revPBE relaxation in a fixed cell for the elastic constants, 3 runs (8 atoms, 192 k-points): from 9 s (3 steps) to 12 s (6 steps) on 16 vCPUs (AMD EPYC), summing to 30 s.", "revPBE relaxation in a fixed cell for the elastic constants, 2 runs (8 atoms, 192 k-points): 7 s (1 step) and 18 s (4 steps) on 4 vCPUs (AMD EPYC).", "revPBE single point for the elastic constants (8 atoms, 192 k-points): 5 s on 4 vCPUs (AMD EPYC).", "Together these used 10 vCPU-minutes."]}}